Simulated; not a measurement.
{"formula": "K3VO4", "space_group": "I-42m", "property": "dielectric response", "method": {"name": "r²SCAN perturbation theory, at 0 K", "program": "dft", "known_error": "In our tests against measurements, in r²SCAN, electronic permittivities under 5, in transition metals' compounds, were typically 10% off (4 crystals), and static ones under 20 were 4% off (85, mostly measured at room temperature)."}, "notes": ["The indices and the reflectance, at normal incidence, hold well below the gap and above the vibrations, and the polarisability is by Clausius and Mossotti's relation.", "Tensors have x along a and y in the plane of a and b, and a Born tensor is that of the atom at its site's listed position, with a row for each direction of the field. An element's sites are numbered in the structure's order.", "The listed frequencies are harmonic, at Γ and transverse, with each degenerate set given once. Stability away from Γ wasn't calculated.", "The static permittivity is for a cell that keeps its shape, so it leaves out any part from a piezoelectric strain.", "The remaining notes are on the crystal's structure and ground state.", "In a chromate or an alkali metal's vanadate, the gap in r²SCAN can be too wide, as four were by 15 to 23% in our tests."], "caution": "The crystal's structure or ground state is in some doubt; see the notes after the results.", "structure": {"cell": {"a": 5.596, "c": 10.262}, "sites": [["K", "2a", 0, 0, 0], ["K", "4d", 0, 0.5, 0.25], ["V", "2b", 0, 0, 0.5], ["O", "8i", 0.1787, 0.1787, 0.4045]], "relaxed_in": "r²SCAN", "starting_structure": "a calculated one from the Materials Project"}, "values": {"static_permittivity": 5.92, "electronic_permittivity": 2.48, "ionic_permittivity": 3.44, "refractive_index": 1.58, "principal_refractive_indices": [1.575, 1.575, 1.575], "birefringence": 0.0, "reflectance_below_the_gap": 0.05, "electronic_polarisability_Å3_per_formula_unit": 12.7, "static_permittivity_tensor": [[5.95, 0, 0], [0, 5.95, 0], [0, 0, 5.86]], "electronic_permittivity_tensor": [[2.48, 0, 0], [0, 2.48, 0], [0, 0, 2.48]], "born_charges_e": [{"site": "K1", "mean": 1.23, "tensor": [[1.39, 0, 0], [0, 1.39, 0], [0, 0, 0.92]]}, {"site": "K2", "mean": 1.16, "tensor": [[1.08, 0.1, 0], [-0.1, 1.08, 0], [0, 0, 1.32]]}, {"site": "V", "mean": 2.99, "tensor": [[3.03, 0, 0], [0, 3.03, 0], [0, 0, 2.91]]}, {"site": "O", "mean": -1.63, "tensor": [[-1.64, -0.71, 0.73], [-0.71, -1.64, 0.73], [0.74, 0.74, -1.62]]}], "infrared_active_frequencies_cm-1": [58, 103, 139, 159, 188, 202, 359, 381, 782, 784], "permittivity_that_each_adds": [0.3, 0.45, 0.91, 0.31, 0.51, 0.44, 0.0, 0.02, 0.16, 0.33], "other_optical_frequencies_cm-1": [137, 221, 340, 366, 829], "highest_polar_longitudinal_frequency_cm-1": 861}, "ground_state": {"method": "r²SCAN", "program": "dft", "energy_above_hull_meV_per_atom": 71, "magnetic_order": "none"}, "notes_on_the_results": {"notes": ["Of the 3.44 that the ions add to the mean permittivity, 0.91 comes from the vibration at 139 cm⁻¹ (kinetic energy 78% K and 17% O), 0.51 from that at 188 cm⁻¹ (65% K, 21% O and 14% V) and 0.45 from that at 103 cm⁻¹ (84% K). The lowest vibration that adds 0.1 or more is at 58 cm⁻¹ (58% O and 41% K), and adds 0.30. The polar vibrations' mean frequency, weighted by what each adds and taken over inverse squares, is 126 cm⁻¹.", "The lowest optical vibration's kinetic energy is 58% O and 41% K, and the highest one's 100% O.", "The remaining notes are on the crystal's structure and ground state.", "The crystal's relaxation moved far from the starting structure.", "The crystal lies 71 meV per atom above another structure of this formula, one built by analogy with a form of K₃PO₄, in space group Pnma.", "Another structure of this formula, one from the Materials Project in space group P2_13, lies 55 meV per atom below the crystal."]}, "run_times": {"this_property": ["r²SCAN DFPT Γ-point phonons, permittivity and Born charges with their ground state (8 atoms, 75 k-points, further k-points of its own for the field's response): 11 s on 16 vCPUs (AMD EPYC)."]}}